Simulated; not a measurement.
{"step": "CH3N* → CH3* + N*", "face": "CoSi(100)", "about": "Part of a network of reactions for the thermal atomic layer deposition of CoSi on itself. The slab was cut from the crystal at rev-vdW-DF2's lattice (a = 4.419 Å), and is 7.5 Å thick, with its lowest 50% of atoms held and Co and Si outermost. In rev-vdW-DF2 it had the lowest surface energy, by only 1 to 3%, of 29 endings of 6 low-index faces that aren't polar, each in its smallest cell, at chemical potentials midway between those of the film's equilibria with its two neighbouring solids. In rev-vdW-DF2's tests of this slab with Cl, CO and an adatom, a finer k-mesh than the energies' moved an energy of adsorption by up to 0.008 eV (0.5%), a wider cell (where the site was the same) by 0.005 eV (0.3%), and more held layers by 0.01 eV (0.7%), where the percentages are of those energies' mean size. The clean slab has no moment in rev-vdW-DF2, but r²SCAN+rVV10 has a magnetic state that is 20 meV an atom lower, which isn't used.", "method": "Plane-wave PAW DFT in our DFT code. rev-vdW-DF2 made the structures and vibrations, from starts that learned potentials proposed, and r²SCAN+rVV10, optB88-vdW and RPBE are single points on those structures. optB88-vdW is close kin to rev-vdW-DF2, so their agreement shows little, and RPBE has no dispersion, so it binds large fragments too weakly. A star marks what is adsorbed. Each fragment is alone in its cell on a clean face, where a film that grows is crowded and rough. Energies are electronic, with no zero-point energy unless they say so. The slab is Co48Si48, with its lowest 48 atoms held, in a cell of 1.17 nm² by 22.5 Å, with a dipole correction. Its k-mesh is 2×2 shifted for structures and 3×3 for energies, which are extrapolated from a Gaussian smearing of 0.2 eV. Each energy had a search for lower electronic states. rev-vdW-DF2's also tested for a magnet, and the other methods have spin only where it found one. Wavenumbers are with the slab held still, so by the reduced mass the stretch of a bond to one of its atoms is too low, by up to about half where that atom is much the lighter. Reactants and products are each at their lowest found, and apart, from runs that aren't among those timed here. Atoms count as bonded within 1.22 times the sum of their covalent radii plus 0.1 Å, and hollows of different stacking aren't told apart.", "search": "The learned potential PET-MAD began 18 scans and 40 guesses with the bonds half made, and refined the lowest, which it also tried at 24 other places. Another learned potential climbed from 32 copies of the lowest tops. DFT tried 2 of the lowest paths, and a lower one may exist. Moves between sites and conformers are taken to be faster than the step. One calculator jumped between all these structures, which is the likely cause of any warning on its trajectory's energy.", "known_errors": ["Against 15 barriers of small molecules on Ru, Rh, Ir and NiAl, derived from measurements (three are those of functionals that match molecular beams, one of them RPBE), the mean absolute error was 0.41 eV (46% of the mean size) in rev-vdW-DF2, 0.50 (55%) in r²SCAN+rVV10, 0.35 (39%) in optB88-vdW and 0.16 (18%) in RPBE. On average rev-vdW-DF2 put the 7 from the gas 0.56 eV (77%) too low, the 5 splittings on the surface 0.29 eV (31%) too low and the 3 recombinations 0.28 eV (22%) too high. In rev-vdW-DF2, 29 differences between them of over 0.2 eV (0.87 on average) were 58% off, and 86% had the right sign. So rev-vdW-DF2 missed our pass mark (0.2 eV and 25%, with differences under 50% off and 85% right in sign). RPBE met it. Trends between faces are barely tested. No measured case had a halogen, a precursor or a large ligand, or was on Mo or a silicide.", "A random 162 steps were searched again on PET-MAD alone, about three times as hard and from another seed. In rev-vdW-DF2 its top was over 0.1 eV lower (about 14% of a typical barrier) in 24, and that much higher in 11. Only 10 of the lower ones were converged saddles that lead to the products, and those were at most 0.5 eV lower.", "As a test of the program alone, VASP made r²SCAN+rVV10 single points on the same structures for 1099 steps of smaller fragments without spin. Its barriers differed from our DFT code's by a mean 0.004 eV (0.6% of their mean size), and by at most 0.03."], "outcome": "The top is a saddle that was converged on DFT's forces, with a negative curvature along its mode. DFT relaxations from its two sides gave the structures before and after it. Those could stop at 0.05 eV/Å, so either may be a shelf and no true minimum.", "top_above_the_reactants_eV": {"rev-vdW-DF2": 1.57, "r²SCAN+rVV10": 1.57, "optB88-vdW": 1.6, "RPBE": 1.65, "range": "0.08 eV, 5% of their mean size (0.03 eV without RPBE)"}, "reaction_energy_eV": {"rev-vdW-DF2": 0.36, "r²SCAN+rVV10": 0.12, "optB88-vdW": 0.37, "RPBE": 0.39, "range": "0.27 eV, 87% of their mean size (0.25 eV without RPBE)", "signs": "agree"}, "rates": {"about": "By transition-state theory, at kT/h over the highest in free energy of the top and the two sides, with no tunnelling, diffusion or count of equivalent paths. Where two fragments meet, a constant is per site, and is to be multiplied by both coverages. The adsorbate's atoms vibrate harmonically on a rigid slab, with imaginary modes and those under 50 cm⁻¹ raised to that, which understates the entropy of what is loosely bound.", "°C": [200, 300, 400], "forward": {"rev-vdW-DF2_zero_point_change_to_the_top_eV": -0.11, "rev-vdW-DF2_prefactor_over_the_top_at_300_°C_per_s": "5.8e+12", "log10_rate_constant_per_s": {"rev-vdW-DF2": [-2.9, -0.1, 1.9], "r²SCAN+rVV10": [-2.9, -0.1, 1.9], "optB88-vdW": [-3.1, -0.3, 1.7], "RPBE": [-3.7, -0.7, 1.3], "range": [0.8, 0.6, 0.6], "range_without_RPBE": [0.2, 0.2, 0.2]}}, "backward": {"rev-vdW-DF2_zero_point_change_to_the_top_eV": -0.01, "rev-vdW-DF2_prefactor_over_the_top_at_300_°C_per_s": "7.4e+12", "log10_rate_constant_per_s": {"rev-vdW-DF2": [0.0, 2.3, 3.9], "r²SCAN+rVV10": [-2.6, 0.2, 2.1], "optB88-vdW": [-0.1, 2.2, 3.8], "RPBE": [-0.5, 1.9, 3.6], "range": [2.6, 2.1, 1.8], "range_without_RPBE": [2.6, 2.1, 1.8]}}}, "in_rev-vdW-DF2": {"apart": {"CH3N*": "N to 1 Co and 2 Si", "CH3*": "C to 1 Co and 1 Si; H to 1 Co", "N*": "N to 1 Co and 2 Si"}, "along_the_path": {"before": {"eV_against_the_top_on_the_structures_mesh": -1.26, "parting_C1–N5_Å": 1.48, "bonded": "N to 1 Co and 2 Si"}, "top": {"eV_against_the_top_on_the_structures_mesh": 0.0, "parting_C1–N5_Å": 2.0, "bonded": "C to 1 Co; N to 1 Co and 2 Si"}, "after": {"eV_against_the_top_on_the_structures_mesh": -0.8, "parting_C1–N5_Å": 2.94, "bonded": "C to 1 Co; N to 2 Co and 2 Si"}}, "at_the_top": {"bonds_to_the_slab_Å": {"C1–Co(s)": [2.08], "N5–Si(s)": [1.77, 1.85], "N5–Co(s)": [1.94]}, "own_bonds_Å": {"C1–H2": 1.09, "C1–H3": 1.12, "C1–H4": 1.09}, "bader_charge_e": -1.61, "bader_charges_e": {"C1": -0.09, "H2": 0.05, "H3": 0.04, "H4": 0.04, "N5": -1.64}, "work_function_eV": {"clean": 4.79, "with_it": 4.66}, "d_band_centre_of_the_bonded_atoms_when_clean_eV": -1.05, "largest_move_of_a_slab_atom_Å": 0.21, "wavenumbers_cm-1": "562i 131 245 279 310 454 591 652 815 1108 1328 1387 2794 3043 3121", "structure_Å": "C1 0.00 0.00 2.12; H2 -0.15 -0.90 2.72; H3 1.08 0.19 1.94; H4 -0.49 0.88 2.53; N5 -1.50 -0.40 0.87; Co(s) 0.25 -0.15 0.05; Si(s) -1.55 -1.67 -0.47; Si(s) -2.13 1.04 0.05"}}, "notes_on_the_results": {"doubts": ["N* has a moment, but r²SCAN+rVV10 would make the whole slab a magnet. So that method ran without spin, and its energy includes rev-vdW-DF2's change with spin, of -0.01 eV."]}, "run_times": ["a search for a fragment's poses with the learned potential PET-MAD (101 atoms): 360 s on 16 vCPUs (AMD EPYC).", "a search for a step's saddles with the learned potential PET-MAD (101 atoms): 2,492 s on 16 vCPUs (AMD EPYC).", "rev-vdW-DF2 search for a saddle and its ends in our DFT code, with the learned potential PET-MAD choosing the steps (101 atoms): 911 s on 16 vCPUs (AMD EPYC).", "rev-vdW-DF2 relaxation of a slab in our DFT code (96 atoms): 26 s on 16 vCPUs (AMD EPYC).", "rev-vdW-DF2 single point on a slab in our DFT code, with a search for lower electronic states, 3 runs (96 to 101 atoms): 20 to 633 s each on 16 vCPUs (AMD EPYC).", "r²SCAN+rVV10 single point on a slab in our DFT code, with a search for lower electronic states, 2 runs (96 to 101 atoms): 140 to 266 s each on 16 vCPUs (AMD EPYC).", "optB88-vdW single point on a slab in our DFT code, with a search for lower electronic states, 2 runs (96 to 101 atoms): 38 to 97 s each on 16 vCPUs (AMD EPYC).", "RPBE single point on a slab in our DFT code, with a search for lower electronic states, 2 runs (96 to 101 atoms): 33 to 65 s each on 16 vCPUs (AMD EPYC).", "searches for saddles and their ends with a learned potential, and not DFT (101 atoms): 34 s on one shared H100.", "rev-vdW-DF2 force constants of an adsorbate by finite differences in our DFT code (101 atoms): 746 s on 16 vCPUs (AMD EPYC)."]}